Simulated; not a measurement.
{"title": "A matched pair for the selective deposition of Mo: Mo(cht)(CO)₃, with no inhibitor, on oxidised Mo and on SiO₂", "precursor": "Mo(cht)(CO)₃ [tricarbonyl(cycloheptatriene)molybdenum]", "co-reactant": "H₂ [hydrogen]", "series": ["Selective deposition: Mo(cht)(CO)₃ [tricarbonyl(cycloheptatriene)molybdenum], with no inhibitor, on two surfaces. The first is each member in turn, and the second is amorphous SiO₂ with 4.1 OH per nm²", "Selective deposition: each precursor, with no inhibitor, on two surfaces. The first is amorphous MoO₃ with 4.1 OH per nm² (a model of molybdenum's native oxide), and the second is amorphous SiO₂ with 4.1 OH per nm²"], "method": "Plane-wave PAW DFT, on periodic slabs. Learned potentials quenched any glass and proposed the poses and paths, and r²SCAN+rVV10 refined the lowest, so it gives the structures, bond lengths and charges. The other functionals' energies are single points on those structures, with hybrids only where the slab has a gap. A lower pose or path may exist, and only a few sorts of first reaction were searched.", "known_errors": "Such calculations failed our test of whether they predict a measured selectivity. A kinetic rule, which we fixed beforehand, turned their energies into a call of growth on one surface, on the other, or with no selectivity. It was right for 22 of 50 published cases (44%), where always saying “no selectivity” is right for 25. Of the 25 selective cases it got 6 and had 3 backwards, and it called 9 of the other 25 selective. Where all the functionals agreed it was right for 19 of 38. On 24 further cases it got 11, as does that same guess. This tests the slabs, the energies and that rule together, and says nothing of any one energy's accuracy. The simpler comparisons of rates that are given here weren't tested themselves, and neither they nor the methods' agreement should be read as a forecast of whether or where a film grows. Each surface is one small, ideal patch, which is taken to stay as it is. A rate is that of the most reactive site that was found, however scarce, so a face with few such sites can seem as reactive as one with many. Steps, grain boundaries, dirt, later reactions, the precursor's decomposition in the gas and the growth of nuclei are left out, so a ratio of first steps' rates isn't a film's selectivity. This method's transition states missed our check against measurements: r²SCAN+rVV10 put 18 of 19, mostly of small molecules on silicon and metals, lower against the gas than experiments do, and was off by 0.38 eV on average (76% of their mean size, or 3.7 decades in a rate at 250 °C), and rev-vdW-DF2 by 0.30 eV (59%). A second check judged r²SCAN+rVV10's mean errors by pass marks that we fixed beforehand. Its measurements are mostly of small molecules, and its desorptions mostly of weakly bound ones, near 200 K. The 55 free-energy barriers to desorption from metals were 22% off, mostly too high, which passes, but is no better than guessing one value for all (rev-vdW-DF2 was 30% off, mostly too low, and misses). Without Au and Ag r²SCAN+rVV10's error is 32%, which would miss. The 31 on bare oxides and graphite were 18% off, which passes (rev-vdW-DF2 was 29% off, and misses). The 20 prefactors of desorption were 1.5 decades off, mostly too high, which only just passes, but is no better than guessing one value for all. The 16 free-energy barriers to a first reaction on metals were 26% off, mostly too low, which misses (rev-vdW-DF2 was 26% off, mostly too low, and misses). The 14 free-energy barriers to a layer's decomposition on metals were 51% off, mostly too high, which misses, and is no better than guessing one value for all (rev-vdW-DF2 was 50% off, and misses). The worst was four times too high, in a perfect layer that left its fragments no free site, and 3 more layers gave no value. The 10 chances that a precursor reacts at a collision were 4.2 decades off, too high in 8, which misses, and is no better than guessing one value for all (rev-vdW-DF2 was 4.0 decades off, too high in 8, and misses). About half of those references are our estimates from the dose that saturates a face, whereas the calculation is for its best site. The 12 chances that H₂ or CH₄ reacts at a collision with a metal were 1.6 decades off, too high in 12, which passes (rev-vdW-DF2 was 1.0 decades off, too high in 10, and passes). The 43 full layers' densities were 27% off, which misses. On metals the outcome was right for 42 of 43 molecules that react on heating, and 18 of 27 that leave whole, which misses. Another 5 of its slowest cases hadn't ended. No rate was checked for a precursor of Mo, Ru or Hf, on a native oxide, or for any precursor on a layer. The SiO₂ slab isn't in its lowest form. The values here count from the slab as it was prepared, unless they say otherwise.", "definitions": "Energies are electronic ones, in eV, with no zero-point term. A binding energy, a top and a reaction energy count from the surface and the molecule apart, and are negative where they lie lower. A reaction's top is its highest saddle, or what stands in for one, and its products may lie higher still. Its barrier is that top above the whole molecule's bound state, as it's given. No barrier was searched between that state and the gas or a path's start, so the desorption barrier is taken as the binding's size. A reaction's values are those of the site where its path was followed, and its product may lie lower at another. A table of the fastest reaction's rates takes each method's own fastest at each temperature. A star marks what is bound to the surface, and ·H a molecule or ligand that has taken up a hydrogen.", "rates": {"about": "Rates are by transition-state theory, from each named method's energies on r²SCAN+rVV10's structures, with a value for each temperature. The spread is the range of the methods' logarithms. rev-vdW-DF2 and optB88-vdW are close kin, so their agreement shows little. Gases are ideal, with their translation, rigid rotation, symmetry number and spin. Calculated vibrations are r²SCAN+rVV10's harmonic ones, of the whole molecule and of the surface's light atoms that it engages. A small imaginary one counts as real, and any under 50 cm⁻¹ is raised to that. Estimated vibrations come from a rule of ours, which turns a gas's rigid motions into soft vibrations and is fitted to calculated ones, so their prefactors are only typical ones. On 919 calculated states, most of them outside that fit, it misses the free energy's thermal part by 12% on average (about 13-fold in a rate at 280 °C), and by far more with bulky ligands, so it's shifted to match a like calculated state where there is one. Where H₂ meets a precursor's fragment, the estimate for a top or an added product is instead the median of the like calculated ones, which misses those by 7% on average. Every site is taken to cover 0.2 nm², to match the calculated one, to ignore its neighbours and to trap each molecule that strikes it while it's empty. Desorption follows from that by detailed balance. “At once” marks a constant over kT/h, about 10¹³ s⁻¹, where this theory fails and no spread is given. A reaction's rate is how fast an unreacted site is converted for good, if that were its only reaction. A product can fall back until its by-product leaves, or until a further step uses it up, which is assumed to take a second. Only the time that a site spends unreacted is counted, so a rate can exceed that step's. The rate includes the wait for a molecule, so it can't exceed the collisions, and methods that all reach that limit may still differ on the barrier. Tunnelling, other conformers and a weakly bound molecule's free gliding are left out, so the spread isn't the whole error. These are single steps on an ideal face, and not rates of growth.", "celsius": [150, 250, 350], "pressures_Pa": {"co-reactant": 100}}, "surfaces": {"oxidised Mo": {"is": "amorphous MoO₃ with 4.1 OH per nm² (a model of molybdenum's native oxide)", "note": "This is one patch of 1.5 nm² of one glass, whose sites differ from each other and from other patches'. It has a hollow about 5 Å deep. All of its Mo is Mo(VI), where a real native oxide has lower oxides and the metal beneath it, which can take or give electrons.", "slab's_band_edges_from_the_vacuum_eV": {"r²SCAN+rVV10": {"highest_filled": -8.36, "lowest_empty": -6.07}, "HSE06-D3(BJ)": {"highest_filled": -9.15, "lowest_empty": -5.84}}}, "SiO₂": {"is": "amorphous SiO₂ with 4.1 OH per nm²", "note": "This is one patch of 1.5 nm² of one glass, whose sites differ from each other and from other patches'. It has strained small rings, and hollows about 5 Å deep.", "slab's_band_edges_from_the_vacuum_eV": {"r²SCAN+rVV10": {"highest_filled": -8.15, "lowest_empty": -1.93}, "HSE06-D3(BJ)": {"highest_filled": -9.09, "lowest_empty": -1.75}}}}, "precursor_on_the_clean_surfaces": {"oxidised Mo": {"cell": "1.46 nm², 105 atoms before the gas, 1×1 k-points and 540 eV", "doubts": ["The loss of its triene wasn't among the sorts that were searched, and might be faster than any that is given.", "Some of these results are doubtful; see the notes after them."], "whole_molecule": {"held_by": "2 hydrogen bonds between its O and the face's H", "shortest_distances_Å": {"its O to the face's H": 1.89}, "its_most_stretched_bond": "Mo–C, by 4%", "bader_charge_of_the_bound_molecule_e": 0.16, "binding_energy_eV": {"r²SCAN+rVV10": -1.16, "rev-vdW-DF2": -1.0, "optB88-vdW": -1.36, "HSE06-D3(BJ)": -1.03, "spread": "0.36 eV (31%)"}, "vibrations": "calculated", "desorption": {"log10_rate_constant_per_second": {"r²SCAN+rVV10": [5.7, 9.7], "rev-vdW-DF2": [7.7, 9.8, 11.1], "optB88-vdW": [6.3, 8.2], "HSE06-D3(BJ)": [7.4, 9.5, 10.9]}}}, "fastest_reaction_by_r²SCAN+rVV10_at_250_C": {"equation": "Mo(cht)(CO)₃ → Mo(cht)(CO)₂* + CO", "doubts": ["Some of these results are doubtful; see the notes after them."], "sort": "loss of its CO to the gas", "lengths_at_its_top_Å": {"Mo–C, parting": 3.15, "Mo–O, forming": 1.89}, "reaction_energy_with_the_by_product_in_the_gas_eV": {"r²SCAN+rVV10": -0.2, "rev-vdW-DF2": 0.17, "optB88-vdW": -0.19, "HSE06-D3(BJ)": -0.56, "spread": "0.73 eV (365%)"}, "vibrations": "calculated and estimated", "notes_on_the_results": {"doubts": ["A constrained structure stands in for its transition state, so its rate is rough."]}}, "other_reactions": [{"equation": "O–H* + Mo(cht)(CO)₃ → O–Mo(CO)₃(cht·H)*", "doubts": ["Some of these results are doubtful; see the notes after them."], "r²SCAN+rVV10": {"reaction_energy_eV": -1.2}, "notes_on_the_results": {"doubts": ["Its reaction energy is that of a lower form of the product, to which no way was calculated."]}}, {"equation": "Mo(cht)(CO)₃ → C₁₀H₇MoO₃* + H*, by C–H scission", "notes_on_the_results": {"doubts": ["No path was found."]}}], "notes_on_the_results": {"doubts": ["In r²SCAN+rVV10 the bound molecule closes the slab's gap, so part of an electron has probably moved between them, and the binding may depend more than usual on the cell and the functional.", "D3's coefficients for Mo switch near these structures, by a step of about 0.18 eV for each such atom, so HSE06-D3(BJ)'s values are less sure.", "No result was reached for scission of one of its C–H bonds, which might be fast."]}}, "SiO₂": {"cell": "1.45 nm², 101 atoms before the gas, 1×1 k-points and 540 eV", "doubts": ["The loss of its triene wasn't among the sorts that were searched, and might be faster than any that is given."], "whole_molecule": {"held_by": "2 hydrogen bonds between its O and the face's H", "shortest_distances_Å": {"its O to the face's H": 1.8}, "its_most_stretched_bond": "Mo–C, by 3%", "bader_charge_of_the_bound_molecule_e": 0.03, "binding_energy_eV": {"r²SCAN+rVV10": -1.15, "rev-vdW-DF2": -1.04, "optB88-vdW": -1.39, "HSE06-D3(BJ)": -1.27, "ωB97M-V": -1.16, "spread": "0.35 eV (30%)"}, "vibrations": "calculated", "desorption": {"log10_rate_constant_per_second": {"r²SCAN+rVV10": [6.8, 9.2, 10.8], "rev-vdW-DF2": [10.3, 11.7], "optB88-vdW": [4.0, 6.9, 8.8], "HSE06-D3(BJ)": [5.3, 8.0, 9.8], "ωB97M-V": [6.7, 9.1, 10.7]}}}, "fastest_reaction_by_r²SCAN+rVV10_at_250_C": {"equation": "O–H* + Mo(cht)(CO)₃ → O–Mo(CO)₃(cht·H)*", "doubts": ["Some of these results are doubtful; see the notes after them."], "sort": "addition of the face's O–H to its cht ligand and its Mo", "lengths_at_its_top_Å": {"O–H, parting": 1.39, "H–C, forming": 1.4, "Mo–O, forming": 3.32}, "bader_charge_of_the_gas's_atoms_at_its_end_e": 0.75, "reaction_energy_eV": {"r²SCAN+rVV10": -1.12, "optB88-vdW": -1.33, "HSE06-D3(BJ)": -1.15, "ωB97M-V": -1.28}, "vibrations": "calculated", "notes_on_the_results": {"doubts": ["By r²SCAN+rVV10 at 250 °C its product mostly falls back, so its rate rests on the assumed further step, and would be higher if that is quicker.", "A path with a saddle 0.14 eV lower was passed over, for its poorer product or its other stages."]}}, "other_reactions": [{"equation": "Mo(cht)(CO)₃ → Mo(cht)(CO)₂* + CO", "r²SCAN+rVV10": {"reaction_energy_with_the_by_product_in_the_gas_eV": 0.73}}]}}, "co_reactant_on_the_clean_surface": {"oxidised Mo": {"cell": "1.46 nm², 105 atoms before the gas, 1×1 k-points and 540 eV", "doubts": ["Some of these results are doubtful; see the notes after them."], "whole_molecule": {"held_by": "no bond or hydrogen bond, going by distances", "shortest_distances_Å": {"its H to the face's H": 2.06}, "bader_charge_of_the_bound_molecule_e": 0.01, "binding_energy_eV": {"r²SCAN+rVV10": -0.12, "rev-vdW-DF2": -0.12, "optB88-vdW": -0.14, "HSE06-D3(BJ)": -0.16, "ωB97M-V": -0.12, "spread": "0.04 eV (33%)"}, "vibrations": "calculated", "desorption": {"log10_rate_constant_per_second": {"r²SCAN+rVV10": ["at once", "at once", "at once"], "rev-vdW-DF2": ["at once", "at once", "at once"], "optB88-vdW": [12.8, 12.9, 13.0], "HSE06-D3(BJ)": [12.6, 12.7, 12.8], "ωB97M-V": ["at once", "at once", 13.1]}}}, "fastest_reaction_by_r²SCAN+rVV10_at_250_C": {"equation": "OH* + H₂ → H* + H₂O", "doubts": ["Its top is the highest structure on the lowest way through all that DFT's search calculated, and may be no true saddle.", "Some of these results are doubtful; see the notes after them."], "sort": "condensation of its H–H with the face's O–H group", "lengths_at_its_top_Å": {"H–H, parting": 1.04, "H–O, forming": 1.22, "Mo–H, forming": 2.0}, "barrier_eV": {"r²SCAN+rVV10": 1.15, "rev-vdW-DF2": 1.14, "optB88-vdW": 1.17, "HSE06-D3(BJ)": 1.1, "ωB97M-V": 1.41, "spread": "0.31 eV (27%)"}, "top_eV": {"r²SCAN+rVV10": 1.03, "rev-vdW-DF2": 1.02, "optB88-vdW": 1.03, "HSE06-D3(BJ)": 0.94, "ωB97M-V": 1.29, "spread": "0.35 eV (34%)"}, "reaction_energy_with_the_by_product_in_the_gas_eV": {"r²SCAN+rVV10": 1.98, "rev-vdW-DF2": 1.87, "optB88-vdW": 1.92, "HSE06-D3(BJ)": 1.58, "ωB97M-V": 1.69, "spread": "0.40 eV (20%)"}, "desorption_barrier_of_the_by_product_eV": {"r²SCAN+rVV10": 1.81, "rev-vdW-DF2": 1.64, "optB88-vdW": 1.67, "HSE06-D3(BJ)": 1.67, "ωB97M-V": 1.6, "spread": "0.21 eV (12%)"}, "vibrations": "calculated", "log10_prefactor_per_second_at_250_C": 10.7, "notes_on_the_results": {"doubts": ["An approximate top stands in for its transition state, so its rate is rough."]}}, "log10_rate_of_the_fastest_reaction_per_site_per_second": {"rev-vdW-DF2": [-14.7, -11.6, -8.6], "optB88-vdW": [-15.0, -12.1, -9.0], "HSE06-D3(BJ)": [-11.1, -8.8, -6.3], "ωB97M-V": [-13.1, -7.5]}, "other_reactions": [{"equation": "H₂ → H* + H*", "doubts": ["Some of these results are doubtful; see the notes after them."], "r²SCAN+rVV10": {"top_eV": 1.52, "reaction_energy_eV": 1.02}, "notes_on_the_results": {"doubts": ["At 250 °C its product mostly falls back.", "Its reaction energy is that of a lower form of the product, to which no way was calculated."]}}], "notes_on_the_results": {"doubts": ["D3's coefficients for Mo switch near these structures, by a step of about 0.18 eV for each such atom, so HSE06-D3(BJ)'s values are less sure."]}}}, "co_reactant_on_what_the_precursor_leaves_at_250_C": {"oxidised Mo": {"cell": "1.46 nm², 125 atoms before the gas, 1×1 k-points and 540 eV", "doubts": ["Some of these results are doubtful; see the notes after them."], "whole_molecule": {"held_by": "no bond or hydrogen bond, going by distances", "shortest_distances_Å": {"its H to the face's Mo": 2.04}, "its_most_stretched_bond": "H–H, by 4%", "bader_charge_of_the_bound_molecule_e": 0.02, "binding_energy_eV": {"r²SCAN+rVV10": -0.17, "rev-vdW-DF2": -0.11, "optB88-vdW": -0.13, "HSE06-D3(BJ)": -0.21, "spread": "0.10 eV (59%)"}, "vibrations": "calculated", "desorption": {"log10_rate_constant_per_second": {"r²SCAN+rVV10": ["at once", "at once", "at once"], "rev-vdW-DF2": ["at once", "at once", "at once"], "optB88-vdW": ["at once", "at once", "at once"], "HSE06-D3(BJ)": ["at once", "at once", "at once"]}}}, "fastest_reaction_by_r²SCAN+rVV10_at_250_C": {"equation": "Mo(cht)(CO)₂* + H₂ → Mo(cht)(CO)(H₂)* + CO", "doubts": ["Some of these results are doubtful; see the notes after them."], "sort": "displacement of the fragment's CO", "lengths_at_its_top_Å": {"Mo–C, parting": 3.1, "Mo–H, forming": 2.05}, "desorption_barrier_of_the_by_product_eV": {"r²SCAN+rVV10": 0.21, "rev-vdW-DF2": 0.16, "optB88-vdW": 0.25, "HSE06-D3(BJ)": 0.23, "spread": "0.09 eV (43%)"}, "vibrations": "calculated", "log10_prefactor_per_second_at_250_C": 14.9, "notes_on_the_results": {"doubts": ["The total spin changes on its way, and that crossing wasn't calculated."]}}, "other_reactions": [{"equation": "Mo(cht)(CO)₂* + H₂ → MoH(cht)(CO)₂* + H*, with that H on an atom that held the fragment", "doubts": ["Some of these results are doubtful; see the notes after them."], "notes_on_the_results": {"doubts": ["At 250 °C its product mostly falls back.", "The total spin changes on its way, and that crossing wasn't calculated.", "Bonds changed as its surface was relaxed, so that may differ from its description."]}}, {"equation": "Mo(cht)(CO)₂* + H₂ → MoH(CO)₂(cht·H)*", "doubts": ["Some of these results are doubtful; see the notes after them."], "notes_on_the_results": {"doubts": ["Its top is a constrained structure, and no saddle.", "At 250 °C its product mostly falls back.", "Bonds changed as its surface was relaxed, so that may differ from its description."]}}], "notes_on_the_results": {"doubts": ["D3's coefficients for Mo switch near these structures, by a step of about 0.17 eV for each such atom, so HSE06-D3(BJ)'s values are less sure."]}}}, "comparison": {"about": "These are calculated steps on ideal slabs, and no forecast of whether or where a film grows, even where the methods agree. A rule that we built on such steps called 22 of 50 published cases of selective deposition rightly (44%), where always saying “no selectivity” gets 25. What follows comes from the same states as the rates above. The precursor's uptake is how often an empty site gains it for at least a second. Where the bound molecule stays that long, every collision is assumed to count, less any that a calculated saddle before that state turns back. Otherwise it's the collisions times the chance of its likeliest reaction that leaves its central atom there. It has a range where a product can fall back or carry that atom off, or where the whole molecule, if it ignored its neighbours, would fill most sites but leaves within a second, as the further step that uses that state up takes a second or no time. Where r²SCAN+rVV10 has a by-product leave within that second, its calculated exit is the further step, and gives no range.", "log10_of_the_precursor's_uptake_on_oxidised Mo_over_that_on_SiO₂": {"r²SCAN+rVV10": ["4.4 to 7.1", "3.8 to 8.1"], "rev-vdW-DF2": ["0.6 to 2.4", "1.0 to 4.8", "1.2 to 6.5"], "optB88-vdW": ["-1.0 to 2.7", "1.5 to 5.1", "1.6 to 6.8"], "HSE06-D3(BJ)": [3.5, "1.9 to 5.1", "1.4 to 6.1"]}, "at_250_C": "By r²SCAN+rVV10, on oxidised Mo the precursor is taken up by reacting (Mo(cht)(CO)₃ → Mo(cht)(CO)₂* + CO), at very roughly 10^3 s⁻¹. On oxidised Mo the top is no saddle, so the rate is rough. On oxidised Mo a reaction whose path wasn't found could be faster. On SiO₂ the precursor is taken up by reacting (O–H* + Mo(cht)(CO)₃ → O–Mo(CO)₃(cht·H)*), at about 10^-4 s⁻¹, or at about 10^-2 s⁻¹ if that product, which can fall back, is used up at once. On SiO₂ that reaction may have an easier way than the one that is given, so the rate may be too low. Its calculated uptake is at least tenfold faster on oxidised Mo by all 4 methods."}}